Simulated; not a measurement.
{"formula": "Ba2MnTaS6", "space_group": "Fm-3m", "property": "Bader charges", "method": {"name": "r²SCAN, with Bader's analysis of the density", "program": "our DFT code", "known_error": "In our tests on over 100 crystals, our DFT code's and VASP's mean charges of an element differed by 0.01 e in the median, and by about 0.3 e at most, in perchlorates, where our DFT code's match a calculation with all the electrons."}, "notes": ["A Bader charge is not an oxidation state: in a salt it's usually smaller, and in an alloy it also counts how the atoms share the space.", "Our own script averages the atoms' charges, and gives any maximum of the density on a bond between two like atoms of a non-metal or metalloid to those atoms.", "Electrons between the atoms, as in an electride, count as an atom's unless the density has a maximum there.", "The values leave out spin–orbit coupling.", "The remaining notes are on the crystal's structure and ground state.", "Without a U, r²SCAN can turn an insulating sulfide or selenide with moments into a metal, as r²SCAN did GaV₄S₈ in our tests, though most such metals had no gap in HSE06 either.", "r²SCAN can give a metal moments that are too large, or that the real one lacks, and can choose the wrong order."], "structure": {"cell": {"a": 9.712}, "sites": [["Ba", "8c", 0.25, 0.25, 0.25], ["Mn", "4a", 0, 0, 0], ["Ta", "4b", 0.5, 0.5, 0.5], ["S", "24e", 0.2505, 0, 0]], "relaxed_in": "r²SCAN", "starting_structure": "a calculated one from the Open Quantum Materials Database"}, "values": {"mean_charges_e": {"Ba": 1.55, "Mn": 1.36, "Ta": 2.2, "S": -1.11}, "mean_basin_volumes_Å3": {"Ba": 26.0, "Mn": 9.8, "Ta": 11.7, "S": 25.9}}, "ground_state": {"method": "r²SCAN", "program": "our DFT code", "energy_above_hull_meV_per_atom": 77, "magnetic_order": "antiferromagnetic"}, "run_times": {"this_property": ["Our DFT code, r²SCAN single point with Bader charges (20 atoms, 216 k-points, spin-polarised): 27 s on 16 vCPUs (AMD EPYC)."]}}